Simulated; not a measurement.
{"reaction": "Sn(iPr)(NMe2)3 + NH3 → Sn(NH2)(NMe2)3 + C3H8", "what": "Exchange of iPr in tris(dimethylamido)(isopropyl)tin with NH3, in the gas", "ligands": {"iPr": "isopropyl", "NMe2": "dimethylamido", "NH2": "amido"}, "about": "Each species is calculated as one uncharged molecule in vacuum, in its lowest form found, whatever its form in a real solid, liquid or vapour. Molecules are chosen to fill series, and some have never been made.", "series": ["Exchange of X in Sn(NMe2)3X with NH3, in the gas", "Exchange of iPr in Sn(iPr)(NMe2)3 with a co-reactant, in the gas"], "method": {"program": "The DFT code, in Gaussian basis sets, with all electrons and scalar relativity (X2C).", "structures": "Shapes, conformers and spins were searched with the learned potential OrbMol-v2. The lowest few of each spin were then relaxed in PBE0-D3(BJ), which also gave the harmonic vibrations. That used x2c-TZVPPall on C and H, and the energies' basis on other atoms.", "energies": "Single points on those structures, each with a search for lower electronic states, in x2c-TZVPPall (quadruple zeta from K on) with added diffuse functions, and with no counterpoise correction. Open shells are unrestricted, and so is a singlet where that lowers it. Each species has the spin that is lowest in ωB97M-V, which is the main method. ωB97M(2) is a double hybrid.", "CCSD(T)": "On restricted Hartree–Fock orbitals, in x2c-TZVPPall, plus MP2's change on going to x2c-QZVPPall with added diffuse functions. Hf to Hg instead have cc-pwCVTZ-PP and cc-pwCVQZ-PP, with core potentials. The valence is correlated, with any shells just under it, and the rest is frozen. It isn't extrapolated to a complete basis.", "thermal_terms": "An ideal gas at 1 bar, of rigid rotors with PBE0-D3(BJ)'s unscaled harmonic vibrations. The entropy of modes under about 100 cm⁻¹ is damped by Grimme's formula. Only one conformer counts, so entropies and free energies of floppy molecules are rough. All the methods share these terms, and the spin–orbit shift.", "charges_and_bond_orders": "Intrinsic charges and spin populations come from the DFT code's own form of intrinsic atomic orbitals, and bond orders are Wiberg–Mayer indices in similar orbitals.", "spin_orbit_coupling": "Its shift is that of self-consistent two-component PBE0, in a triple-zeta basis with spin–orbit core potentials on heavy atoms. A light degenerate radical has its first-order lowering instead, and a free F, Cl or Br atom has its hydride's shift plus that lowering (an atom's from the DFT code's built-in PBE atom)."}, "check_against_measurements": "This reaction counts as unchecked, as the check had too few cases like it. On 30 measured exchange enthalpies (nearly all the mean, per ligand, of replacing all of a centre's halides, methyls or hydrides with HF or water), ωB97M-V is off by a mean of 5 kJ/mol (11%), and passes the marks that were set beforehand.", "check_of_the_search": "Of 139 random reactions that were searched again, with 2.5 times the effort and other random starts, 0 of 263 species and 2 of 32 saddles came out over 4 kJ/mol lower. The largest fall in a barrier was 41 kJ/mol (13%). The reaction enthalpies moved by a mean of 0.1 kJ/mol (0.04%). That leaves out 1 whose repeat hadn't ended.", "products_less_reactants": {"enthalpy_at_298_K_kJ_per_mol": {"ωB97M-V": -20.5, "PBE0-D3(BJ)": -18.5, "r²SCAN-D4": -24.5, "ωB97M(2)": -22.5, "CCSD(T)": -20.3}, "agreement": "The 5 values agree on its sign. They span 6 kJ/mol, or 29% of ωB97M-V's.", "its_parts_kJ_per_mol": {"ωB97M-V electronic energy": -21.4, "spin–orbit shift": 0.2, "PBE0-D3(BJ) zero-point energy": 4.0, "heating to 298 K": -3.3}, "PBE0-D3(BJ)_entropy_at_298_K_J_per_mol_K": 25, "ωB97M-V_Gibbs_energy_at_1_bar_kJ_per_mol": {"298 K": -28, "500 K": -35, "700 K": -42}, "D3(BJ)_dispersion's_part_of_PBE0's_value_kJ_per_mol": 13.1}, "barrier": {"path": "One step, in the reactant's spin, in which one molecule of the co-reactant binds to the centre, and passes a hydrogen to the leaving ligand's donor atom. No other mechanism was searched, and one may be faster. Any complex of the two reactants isn't calculated here. Where a Lewis acid meets a base such as NH3 or H2O, the barrier from their complex can be higher by 100 kJ/mol or more.", "search": "It's the lowest found in 40 tries with the learned potential OrbMol-v2, refined in PBE0-D3(BJ). Only the potential's own saddle, which lies close by, was followed downhill to both sides.", "check_against_measurements": "This kind of step is unchecked, as the check had no such case. A check on 9 measured activation energies (of β-hydride elimination from alkyls of B, Al and Ga, and of the decay of SiH4, Si2H6 and GeH4) missed its marks, as only 5 gave a saddle in PBE0. With ωB97M-V added for such saddles, 9 of the same cases give one, and ωB97M-V is off by a mean of 10 kJ/mol (6.3%), and most on Si2H6, whose saddle lies under its products. Its changes between like molecules are 83% off, and too few are clear for a verdict.", "from_the_separate_reactants_to_the_saddle_without_tunnelling": {"enthalpy_at_298_K_kJ_per_mol": {"ωB97M-V": 168.7, "PBE0-D3(BJ)": 155.7, "r²SCAN-D4": 144.8, "ωB97M(2)": 171.4, "CCSD(T)": 172.3}, "agreement": "The 5 values agree on its sign. They span 27 kJ/mol, or 16% of ωB97M-V's.", "its_parts_kJ_per_mol": {"ωB97M-V electronic energy": 177.8, "spin–orbit shift": 0.2, "PBE0-D3(BJ) zero-point energy": -4.1, "heating to 298 K": -5.3}, "PBE0-D3(BJ)_entropy_at_298_K_J_per_mol_K": -158, "ωB97M-V_Gibbs_energy_at_1_bar_kJ_per_mol": {"298 K": 216, "500 K": 246, "700 K": 275}, "D3(BJ)_dispersion's_part_of_PBE0's_value_kJ_per_mol": -15.5}, "saddle_in_PBE0-D3(BJ)": {"imaginary_wavenumber_cm⁻¹": 1467, "breaking": [{"bond": "N–H", "length_Å": 1.238, "order": 0.48}, {"bond": "Sn–C", "length_Å": 2.614, "order": 0.27}], "forming": [{"bond": "C–H", "length_Å": 1.462, "order": 0.34}, {"bond": "Sn–N", "length_Å": 2.198, "order": 0.49}], "moving_hydrogen's_intrinsic_charge_e": 0.27, "centre's_intrinsic_charge_e": 1.48, "atoms_Å": "Sn 0.000 0.000 0.000; C -2.238 -1.295 -2.371; C -0.947 -0.490 -2.387; C -0.823 0.374 -3.636; H -3.114 -0.638 -2.339; H -2.348 -1.922 -3.265; H -2.295 -1.954 -1.502; H -0.114 -1.201 -2.396; H -1.644 1.096 -3.700; H -0.853 -0.224 -4.556; H 0.108 0.947 -3.644; C 2.660 1.309 0.222; N 1.747 0.722 -0.730; C 2.440 0.143 -1.852; H 3.398 0.590 0.610; H 3.221 2.129 -0.246; H 2.119 1.722 1.075; H 3.154 -0.643 -1.555; H 1.743 -0.290 -2.568; H 3.015 0.913 -2.382; C 0.711 -0.130 2.928; N -0.092 0.570 1.958; C -0.416 1.900 2.389; H 0.171 -0.235 3.880; H 1.657 0.392 3.154; H 0.957 -1.131 2.572; H -1.037 2.414 1.654; H 0.475 2.527 2.566; H -0.977 1.878 3.334; C -1.171 -2.504 1.218; N -0.109 -1.990 0.392; C 0.409 -2.962 -0.532; H -0.809 -3.346 1.824; H -2.033 -2.872 0.639; H -1.526 -1.732 1.903; H 1.256 -2.559 -1.091; H 0.776 -3.840 0.017; H -0.335 -3.323 -1.259; N -1.544 1.436 -0.618; H -1.356 0.624 -1.534; H -2.441 1.458 -0.148; H -1.229 2.385 -0.782"}}, "rates": {"method": "Transition-state theory for this one path, with no tunnelling or recrossing, for a free precursor molecule in 100 Pa of the co-reactant. It's capped where the step or its reverse would outrun the collisions of hard spheres 5 Å across. Where the two bind by over about 90 kJ/mol, most of the precursor can be held as their complex, and reacts more slowly than this. It's the forward rate alone, in the high-pressure limit, so a small molecule at a reactor's pressure can be far slower, and a surface far faster. The rates aren't checked against measurements, and an error of 10 kJ/mol changes one 8-fold at 300 °C. The methods share their entropies, whose error can be tenfold too, and isn't in the spread.", "200 °C": {"log10_of_the_rate_per_s": {"ωB97M-V": -16.7, "PBE0-D3(BJ)": -15.3, "r²SCAN-D4": -14.1, "ωB97M(2)": -17.0, "CCSD(T)": -17.1}, "spread_across_methods_in_powers_of_ten": 3.0, "in_ωB97M-V": {"set_by": "the saddle", "ΔH_kJ_per_mol": 170, "log10_of_the_prefactor_of_exp(−ΔH/RT)_per_s": 2.0}}, "300 °C": {"log10_of_the_rate_per_s": {"ωB97M-V": -13.3, "PBE0-D3(BJ)": -12.1, "r²SCAN-D4": -11.1, "ωB97M(2)": -13.5, "CCSD(T)": -13.6}, "spread_across_methods_in_powers_of_ten": 2.5, "in_ωB97M-V": {"set_by": "the saddle", "ΔH_kJ_per_mol": 170, "log10_of_the_prefactor_of_exp(−ΔH/RT)_per_s": 2.2}}, "400 °C": {"log10_of_the_rate_per_s": {"ωB97M-V": -10.9, "PBE0-D3(BJ)": -9.9, "r²SCAN-D4": -9.0, "ωB97M(2)": -11.1, "CCSD(T)": -11.1}, "spread_across_methods_in_powers_of_ten": 2.1, "in_ωB97M-V": {"set_by": "the saddle", "ΔH_kJ_per_mol": 171, "log10_of_the_prefactor_of_exp(−ΔH/RT)_per_s": 2.4}}}, "species": [{"species": "Sn(iPr)(NMe2)3", "name": "tris(dimethylamido)(isopropyl)tin", "formula": "C9H25N3Sn", "spin": "singlet", "starts_relaxed": {"by the learned potential": 32, "by DFT, until clearly higher": 2}, "in_PBE0-D3(BJ)": {"bonds_to_the_centre": [{"ligand": "iPr", "count": 1, "distances_Å": {"Sn–C": 2.159}, "bond_order": 0.81, "relaxed_force_constant_N_per_m": 196, "ligand's_intrinsic_charge_e": -0.23}, {"ligand": "NMe2", "count": 1, "distances_Å": {"Sn–N": 2.021}, "bond_order": 0.8, "relaxed_force_constant_N_per_m": 266, "ligand's_intrinsic_charge_e": -0.38}, {"ligand": "NMe2", "count": 2, "distances_Å": {"Sn–N": 2.033}, "bond_order": 0.77, "relaxed_force_constant_N_per_m": 247, "ligand's_intrinsic_charge_e": -0.38}], "angles_degrees": {"C–Sn–N": [110, 117], "N–Sn–N": [101, 117]}, "centre's_charge_e": {"intrinsic": 1.37, "Bader": 2.0}, "dipole_moment_D": 1.28, "highest_filled_level_eV": -5.6, "orbital_gap_eV": 5.3, "zero_point_energy_kJ_per_mol": 886.8, "entropy_at_298_K_J_per_mol_K": 611, "strongest_harmonic_infrared_bands_[cm⁻¹,km/mol]": [[988, 321], [1239, 170], [2944, 487], [2952, 215], [2998, 392]], "atoms_Å": "Sn 0.000 0.000 0.000; C -2.275 1.292 -1.538; C -1.793 -0.112 -1.196; C -1.530 -0.939 -2.447; H -1.533 1.830 -2.134; H -3.196 1.249 -2.130; H -2.477 1.892 -0.649; H -2.548 -0.613 -0.584; H -0.764 -0.477 -3.074; H -2.439 -1.019 -3.053; H -1.194 -1.952 -2.214; C 2.369 0.195 -1.846; N 1.615 0.885 -0.833; C 1.657 2.318 -0.971; H 2.040 0.439 -2.870; H 3.434 0.458 -1.783; H 2.287 -0.886 -1.717; H 1.293 2.667 -1.951; H 1.052 2.797 -0.199; H 2.687 2.687 -0.864; C 0.786 1.462 2.502; N -0.319 1.190 1.617; C -1.578 1.118 2.311; H 0.895 0.711 3.302; H 0.656 2.437 2.991; H 1.724 1.495 1.944; H -2.396 0.906 1.617; H -1.807 2.076 2.798; H -1.601 0.346 3.098; C 1.959 -2.010 1.070; N 0.712 -1.869 0.361; C -0.213 -2.934 0.652; H 2.467 -2.939 0.775; H 1.833 -2.045 2.165; H 2.628 -1.179 0.837; H -1.150 -2.800 0.105; H 0.204 -3.903 0.345; H -0.462 -3.017 1.723"}}, {"species": "NH3", "name": "ammonia", "formula": "H3N", "smiles": "N", "spin": "singlet"}, {"species": "Sn(NH2)(NMe2)3", "name": "amidotris(dimethylamido)tin", "formula": "C6H20N4Sn", "spin": "singlet", "starts_relaxed": {"by the learned potential": 32, "by DFT, until clearly higher": 2}, "in_PBE0-D3(BJ)": {"bonds_to_the_centre": [{"ligand": "NH2", "count": 1, "distances_Å": {"Sn–N": 2.03}, "bond_order": 0.82, "relaxed_force_constant_N_per_m": 256, "ligand's_intrinsic_charge_e": -0.38}, {"ligand": "NMe2", "count": 3, "distances_Å": {"Sn–N": 2.019}, "bond_order": 0.78, "relaxed_force_constant_N_per_m": 261, "ligand's_intrinsic_charge_e": -0.37}], "angles_degrees": {"N–Sn–N": [103, 104, 121, 122]}, "centre's_charge_e": {"intrinsic": 1.5, "Bader": 2.17}, "dipole_moment_D": 0.59, "highest_filled_level_eV": -5.75, "orbital_gap_eV": 5.24, "zero_point_energy_kJ_per_mol": 709.8, "entropy_at_298_K_J_per_mol_K": 559, "strongest_harmonic_infrared_bands_[cm⁻¹,km/mol]": [[547, 167], [991, 314], [1234, 193], [2954, 673], [3007, 356]], "atoms_Å": "Sn 0.000 0.000 0.000; N -0.988 1.769 0.130; H -1.475 1.883 1.010; H -1.666 1.892 -0.610; C 1.823 1.211 2.052; N 1.190 -0.015 1.632; C 2.002 -1.178 1.890; H 2.812 1.363 1.591; H 1.972 1.211 3.140; H 1.204 2.074 1.802; H 2.169 -1.297 2.969; H 1.507 -2.083 1.531; H 2.994 -1.125 1.413; C -1.464 -2.236 1.366; N -0.950 -1.778 0.099; C -1.745 -2.219 -1.020; H -0.859 -1.854 2.190; H -1.442 -3.333 1.415; H -2.507 -1.927 1.542; H -1.347 -1.825 -1.956; H -2.800 -1.910 -0.945; H -1.735 -3.315 -1.088; C 1.290 1.240 -2.410; N 0.774 0.008 -1.865; C 1.501 -1.150 -2.323; H 2.360 1.389 -2.195; H 1.177 1.253 -3.502; H 0.748 2.099 -2.011; H 2.578 -1.100 -2.094; H 1.106 -2.061 -1.868; H 1.408 -1.256 -3.412"}}, {"species": "C3H8", "name": "propane", "formula": "C3H8", "smiles": "CCC", "spin": "singlet"}], "run_times": ["search over shapes, conformers and spins, with the learned potential OrbMol-v2, 4 runs (4 to 38 atoms): 11 to 840 s each on 4 vCPUs (AMD EPYC).", "PBE0-D3(BJ) relaxations and vibrations, in the DFT code, 2 runs (31 to 38 atoms): 198 to 469 s each on 16 vCPUs (AMD EPYC).", "single points in four functionals, with PBE0's charges and bond orders, in the DFT code, 3 runs (31 to 42 atoms): 86 to 336 s each on 16 vCPUs (AMD EPYC).", "PBE0-D3(BJ) relaxations and vibrations, in the DFT code, 2 runs (4 to 11 atoms): 7 to 12 s each on 4 vCPUs (AMD EPYC).", "single points in four functionals, with PBE0's charges and bond orders, in the DFT code, 2 runs (4 to 11 atoms): 15 to 34 s each on 4 vCPUs (AMD EPYC).", "PBE0 single points without and with spin–orbit coupling, in the DFT code, 2 runs (38 to 42 atoms): 36 to 38 s each on 16 vCPUs (AMD EPYC).", "CCSD(T) in a triple-zeta basis, and MP2 in a quadruple-zeta one, in the DFT code, 3 runs (31 to 42 atoms): 59 to 125 s each on one H200.", "PBE0 single points without and with spin–orbit coupling, in the DFT code, 2 runs (4 to 11 atoms): 3 to 6 s each on 4 vCPUs (AMD EPYC).", "CCSD(T) in a triple-zeta basis, and MP2 in a quadruple-zeta one, in the DFT code (4 atoms): 3 s on 4 vCPUs (AMD EPYC).", "PBE0 single points without and with spin–orbit coupling, in the DFT code (31 atoms): 15 s on 8 vCPUs (AMD EPYC).", "CCSD(T) in a triple-zeta basis, and MP2 in a quadruple-zeta one, in the DFT code (11 atoms): 12 s on 8 vCPUs (AMD EPYC).", "search for the saddle point, with the learned potential OrbMol-v2 (42 atoms): 2,819 s on 4 vCPUs (AMD EPYC).", "PBE0-D3(BJ) saddle search and vibrations, in the DFT code (42 atoms): 379 s on 16 vCPUs (AMD EPYC)."]}